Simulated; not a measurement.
{"formula": "Al2CO", "space_group": "P-4m2", "property": "relaxed structure and formation energy", "method": {"name": "r²SCAN", "program": "dft", "known_error": "On compounds other than oxides and halides in our tests, it missed measured formation enthalpies by 0.06 eV per atom and volumes by 1.6% on average. Its competing phases and elements may have used one too. Put on one zero, their energies agreed within 0.13 meV per atom in nine of ten, but about one magnetic run in fifty ended in another state."}, "notes": ["A learned potential took the relaxation's first steps, and DFT finished it. No distortion of lower symmetry was looked for, except any that an order of spins or orbitals brings, so the crystal may be unstable against one.", "The hull is built from a list of measured and predicted phases of these elements, in the same method. Most of those were relaxed by a learned potential and then loosely by DFT, which in a few left the potential's cell as it was.", "The formation energy is relative to fcc Al, graphite and O₂ molecules.", "The gap in r²SCAN is typically 20 to 30% too narrow, by our tests."], "structure": {"cell": {"a": 3.274, "c": 4.141}, "sites": [["Al", "2g", 0, 0.5, 0.2393], ["C", "1a", 0, 0, 0], ["O", "1c", 0.5, 0.5, 0.5]], "relaxed_in": "r²SCAN", "before_relaxation": {"source": "a calculated one from the Open Quantum Materials Database", "space_group": "P-4m2", "cell": {"a": 3.278, "c": 4.171}, "sites": [["Al", "2g", 0, 0.5, 0.238], ["C", "1a", 0, 0, 0], ["O", "1c", 0.5, 0.5, 0.5]]}}, "values": {"formation_energy_eV_per_atom": -1.408, "energy_above_hull_meV_per_atom": 100, "cohesive_energy_eV_per_atom": 5.82, "band_gap_eV": 1.42, "gap_is_direct": false, "least_direct_gap_eV": 1.79, "density_g_per_cm3": 3.07, "volume_Å3_per_atom": 11.09, "magnetic_order": "none", "dimensions_of_bonding": 3, "is_polar": false, "nearest_neighbours_Å": {"Al–C": 1.91, "Al–O": 1.96}, "neighbours": {"Al": "2 C at 1.91 Å and 2 O at 1.96 Å [AlC₂O₂ tetrahedron, angles 107 to 118°]", "C": "4 Al at 1.91 Å", "O": "4 Al at 1.96 Å"}, "shortest_distances_of_other_pairs_Å": {"Al–Al": 3.05}, "lowest_mixture_of_other_formulas": [{"formula": "Al4CO4", "space_group": "Cmc2_1", "share_of_atoms": 0.562, "formation_energy_eV_per_atom": -2.51, "structure_is_from": "the Materials Project"}, {"formula": "Al4C3", "space_group": "R-3m", "share_of_atoms": 0.438, "formation_energy_eV_per_atom": -0.22, "structure_is_from": "the Materials Project"}], "energy_above_that_mixture_meV_per_atom": 100}, "measured": ["Measured on Al2CO (wurtzite, P63mc): density 3.09 g/cm³ (X-ray density).", "Measured on Al2CO (wurtzite type, P63mc): density 3.09 g/cm³ (X-ray density, x-ray diffraction)."], "notes_on_the_results": {"notes": ["Through its 2 C and 2 O, Al shares corners with 12 Al (Al–C/O–Al 106 to 118°).", "Another structure of this formula, one from the Materials Project in space group Pna2_1, lies 19 meV per atom below the crystal. That structure has a formation energy of −1.427 eV per atom and 11.1 Å³ per atom, and is listed with 16 atoms in its primitive cell. On its own mesh of k-points, that structure's gap is 3.3 eV in r²SCAN.", "No moments survive from a start with parallel spins.", "The band gap is indirect, from R to Γ. The least direct gap lies at Γ."]}, "run_times": {"relaxation_and_ground_state": ["The learned potential PET-MAD, first guess at the structure, which DFT may not use (4 atoms): 12 s on 4 vCPUs (AMD EPYC).", "r²SCAN single point, 2 runs (4 atoms): 6 s (768 k-points) and 7 s (192 k-points, spin-polarised) on 4 vCPUs (AMD EPYC).", "r²SCAN relaxation (4 atoms, 192 k-points, 5 steps): 5 s on 4 vCPUs (AMD EPYC).", "r²SCAN single point with band energies, 2 runs (4 atoms, 192 k-points): 5 s (bands at 17 k-points) and 7 s (bands at 138 k-points) on 4 vCPUs (AMD EPYC).", "Together these used 2.8 vCPU-minutes."]}}